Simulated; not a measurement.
{"formula": "LiUPuSe4", "space_group": "Imma", "property": "plasma frequency and Fermi velocity", "method": {"name": "r²SCAN+rVV10", "program": "The DFT code and BoltzTraP2 26.3.1", "known_error": "In our tests on 28 metals, its plasma frequencies missed the measured ones by 13% in the median and were mostly too high, most of all in the magnets Fe and FeSn, at 1.7 and 2.6 times the measured."}, "notes": ["BoltzTraP2 interpolated the bands from 216 irreducible k-points. The sums over the Fermi surface are at 300 K, without spin–orbit coupling. The plasma frequency is Drude's, unscreened. All electrons are taken to have one mean free path λ, which isn't calculated. Correlations that make electrons heavier are left out.", "In reality an actinide's 5f bands are much changed by spin–orbit coupling and by correlation, which are left out, so these figures are only a rough guide wherever those bands reach the Fermi level.", "These are the figures of the magnetic order that is given, and can change much with that order.", "The remaining notes are on the crystal's structure and ground state.", "A partly filled 5f shell has several states in r²SCAN, and a calculation can end in one that is up to 0.1 eV per atom above the lowest, with another gap and another ranking of the magnetic orders.", "The ground state's moments on uranium and plutonium are the spins alone, without the orbital moments that spin–orbit coupling brings. The real moments on uranium and plutonium, and their order, may be quite different, or they may vanish.", "r²SCAN puts the filled 5f levels of uranium and plutonium too high and the empty ones too low, which can close a gap, and then makes its magnetic order unreliable.", "r²SCAN+rVV10 can give a metal moments that are too large, or that the real one lacks, and can choose the wrong order."], "caution": "Some of these results are doubtful; see the notes after them.", "structure": {"cell": {"a": 8.336, "b": 8.302, "c": 11.787}, "sites": [["Li", "4e", 0, 0.25, 0.6205], ["U", "4c", 0.25, 0.25, 0.25], ["Pu", "4a", 0, 0, 0], ["Se", "8h", 0, 0.0149, 0.247], ["Se", "8i", 0.2423, 0.25, 0.0103]], "relaxed_in": "r²SCAN+rVV10", "starting_structure": "a calculated one from the Alexandria database"}, "values": {"plasma_frequency_eV": 0.43, "rms_fermi_velocity_1e5_m_per_s": 1.28, "resistivity_times_mean_free_path_1e-16_ohm_m2": 410, "lowest_plasma_frequency_eV": 0.39, "highest_plasma_frequency_eV": 0.49, "resistivity_times_mean_free_path_along_best_axis_1e-16_ohm_m2": 393, "resistivity_times_mean_free_path_along_worst_axis_1e-16_ohm_m2": 435, "spin_polarisation_of_current_percent": 100}, "ground_state": {"method": "r²SCAN+rVV10", "program": "dft", "energy_above_hull_meV_per_atom": 58, "magnetic_order": "ferromagnetic", "kind_of_order_is_decided_in_this_method": false}, "notes_on_the_results": {"notes": ["The plasma frequency is 0.49 eV along a, 0.41 along c and 0.39 along b, with a root mean square of 0.43.", "The resistivity times λ is 393 × 10⁻¹⁶ Ω m² along c, 403 along a and 435 along b, with a harmonic mean of 410.", "The mean plasma frequency is 0.43 eV for the majority spin and 0.00 eV for the minority spin, which add in squares. In these sums the two spins have 0.13 and 0.00 states per eV and atom. With one relaxation time, the current's spin polarisation is 100%, in favour of the majority spin.", "In this method it has few carriers, whose number rests on a slight overlap of the bands, so these figures are only rough.", "The remaining notes are on the crystal's structure and ground state.", "The magnetic order is undecided, since the states that were compared may fill their orbitals differently.", "The ground state's bands, in r²SCAN+rVV10, touch or overlap only slightly, and that functional can close a real gap.", "Spin–orbit coupling takes the ground state's density of states at the Fermi level from 0.14 to 0.19 per eV per atom."]}, "run_times": {"this_property": ["r²SCAN+rVV10 single point with band energies, 11 runs (14 atoms, 6×6×6 k-mesh, spin-polarised): from 2.4 min (bands at 216 k-points) to 23 min (bands at 38 k-points) on 16 vCPUs, summing to 2.0 h.", "BoltzTraP2, band interpolation and Boltzmann transport, 3 runs (14 atoms): from 4 s (9 bands, 38 irreducible k-points) to 4 s (8 bands, 216 irreducible k-points) on 4 vCPUs (Intel Xeon), summing to 12 s.", "Together these used 32 vCPU-hours."]}}